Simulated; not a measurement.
{"formula": "Ca4AuBiO", "space_group": "I4mm", "property": "Mössbauer parameters", "of": {"nucleus": "197Au"}, "method": {"name": "r²SCAN+rVV10", "program": "dft", "known_error": "Those of linear gold(I) were 11 to 38% too small, and those of square-planar gold(III) up to 1.9 mm/s off, most of all where the measured one is near zero."}, "notes": ["Spin–orbit coupling is left out, which can move the gradients at and beside Au and Bi. In our tests it moved some heavy elements' by next to nothing, and Bi's in Bi₂Se₃ by over half.", "The line was fitted to shifts from −1.47 to +2.45 mm/s, so one outside that range may be further off."], "values": {"sites": {"Au": {"isomer_shift_mm_per_s": null, "quadrupole_splitting_mm_per_s": 2.93, "Vzz_1e21_V_per_m2": 27.7, "asymmetry": 0, "Vzz_axis": "along c (towards a neighbouring Ca)"}}}, "structure": {"cell": {"a": 4.644, "c": 16.215}, "sites": [["Ca", "2a", 0, 0, 0], ["Ca", "2a", 0, 0, 0.3478], ["Ca", "4b", 0, 0.5, 0.1569], ["Au", "2a", 0, 0, 0.5294], ["Bi", "2a", 0, 0, 0.7993], ["O", "2a", 0, 0, 0.1445]], "relaxed_in": "r²SCAN+rVV10", "starting_structure": "a calculated one from the Alexandria database"}, "ground_state": {"method": "r²SCAN+rVV10", "program": "dft", "energy_above_hull_meV_per_atom": 91, "magnetic_order": "none"}, "notes_on_the_results": {"notes": ["The parameters are for atoms at rest. Velocities are for the γ ray of 77.3 keV. The splitting has the sign of eQVzz, for the ground level's tabulated quadrupole moment Q of +547 mb (Stone, IAEA, INDC(NDS)-0833, 2021).", "At Au the isomer shift comes out as +7.12 mm/s.", "By Löwdin's projections in the DFT code, Au's d orbitals hold 9.70 electrons, and dxy + dx²−y² − (dxz + dyz)/2 − dz² is +0.01, with z along the axis of Vzz. These counts move charge from anions to cations, so they compare only between sites with like neighbours, and to about 0.03 electron. A positive imbalance makes Vzz more positive, but uneven p orbitals, which aren't counted, often outweigh it.", "The isomer shift is against a source in Pt, from the density at the nucleus by a straight line that is fitted to the measured shifts of 12 sites. It misses those by nearly a fifth of their range, so the shift isn't given as a value.", "The remaining notes are on the crystal's structure and ground state.", "Spin–orbit coupling takes the ground state's density of states at the Fermi level from 0.24 to 0.30 per eV per atom."]}, "run_times": {"this_property": ["r²SCAN+rVV10 single point with electric field gradients (7 atoms, 2,352 k-points): 80 s on 4 vCPUs (Intel Xeon).", "r²SCAN+rVV10 single point with electric field gradients on a coarser k-mesh as a check (7 atoms, 1,125 k-points): 93 s on 4 vCPUs (Intel Xeon).", "r²SCAN+rVV10 single point (7 atoms, 512 k-points): 41 s on 4 vCPUs (Intel Xeon).", "Together these used 14 vCPU-minutes."]}}